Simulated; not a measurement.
{"formula": "PbFe(SeO4)2", "space_group": "C2/m", "property": "phonon spectrum", "method": {"name": "harmonic phonons by finite displacements in r²SCAN+U", "program": "Our DFT code for the forces and phonopy 4.13 for the interpolation, with our own scripts for the force constants and sums", "known_error": "In our tests of r²SCAN, 11 of 136 crystals with a measured structure had an imaginary mode, and in 7 crystals whose lowest mode was at 20i to 73i cm⁻¹, VASP's lay within 9 cm⁻¹ of it."}, "notes": ["The force constants are from frozen waves at 8 distinct wavevectors, on a superlattice that is at least 10 Å across.", "Its magnetic state has less symmetry than its space group, as has any distortion that comes with it, which can split modes, and where it makes two kinds of one named point, the softer is listed.", "The LO–TO splitting is from Born charges and ε∞ found by perturbation theory in our DFT code with PBEsol+U, on the crystal as relaxed in PBEsol+U, with a U of 3.5 eV on Fe, so the longitudinal modes and the highest frequency are less sure than the rest.", "The optical frequencies at Γ are without the shift of the longitudinal modes.", "The zone's boundary is listed only where a wave doubles the cell.", "The dispersion's lines are in the reciprocal axes of the conventional cell, and run from Γ up to the wave that doubles the primitive cell. A point with * is interpolated, which is least sure for the lowest branches, and can make a real mode imaginary. At ζ = 0 the longitudinal modes have their shift for that direction. The moments make some equivalent directions unlike. Each line is only one of those, and its indices don't say which.", "A negative frequency is an imaginary one.", "Wavevectors q are in the reciprocal axes of the conventional cell.", "The vibrations are calculated without spin–orbit coupling, which can shift them with such heavy atoms.", "The remaining notes are on the crystal's structure and ground state.", "In our tests on oxides, the gap in r²SCAN with a U missed measured ones by 0.5 eV on average, and was about as often too wide as too narrow.", "With spin–orbit coupling a gap in r²SCAN+U is usually too narrow, so it needn't be nearer the real one than the gap without.", "r²SCAN+U can choose the wrong magnetic order, or give one to a crystal that really has none."], "caution": "Some of these results are doubtful; see the notes after them.", "structure": {"cell": {"a": 8.346, "b": 5.61, "c": 7.545, "beta": 94.3}, "sites": [["Pb", "2a", 0, 0, 0], ["Fe", "2c", 0, 0, 0.5], ["Se", "4i", 0.3704, 0, 0.7185], ["O", "4i", 0.2432, 0, 0.5436], ["O", "4i", 0.2935, 0, 0.9127], ["O", "8j", 0.016, 0.257, 0.2872]], "relaxed_in": "r²SCAN+U (U = 2.5 eV on Fe)", "starting_structure": "a calculated one, made by putting other elements into a structure from the Materials Project or the Crystallography Open Database and relaxing it with the learned potential PET-OMat"}, "values": {"has_imaginary_modes": true, "most_imaginary_frequency_cm-1": -34, "most_imaginary_at": "q = (0, 0, 1/2)", "highest_frequency_cm-1": 937, "optical_frequencies_at_gamma_cm-1": [-15, 56, 99, 99, 102, 106, 132, 133, 149, 153, 194, 203, 220, 264, 279, 331, 339, 362, 375, 378, 379, 379, 382, 461, 487, 791, 795, 795, 797, 837, 857, 891, 920], "highest_longitudinal_frequency_at_gamma_cm-1": 937, "frequencies_at_zone_boundary_cm-1": {"q = (0, 0, 1/2)": [-34, 40, 50, 63, 68, 69, 84, 104, 112, 121, 136, 168, 172, 202, 204, 210, 246, 298, 324, 359, 361, 366, 376, 381, 383, 392, 482, 506, 787, 787, 799, 805, 850, 859, 917, 932], "q = (1, 0, 1/2)": [-23, 50, 68, 70, 81, 106, 111, 114, 121, 127, 130, 144, 149, 192, 194, 201, 216, 269, 313, 341, 366, 370, 388, 396, 397, 400, 465, 492, 790, 805, 810, 818, 854, 856, 906, 915], "q = (1, 0, 0)": [14, 26, 50, 80, 88, 97, 105, 109, 124, 136, 147, 149, 149, 190, 198, 206, 211, 264, 332, 343, 348, 378, 383, 389, 393, 407, 478, 481, 797, 798, 811, 816, 849, 859, 902, 925], "q = (1/2, 1/2, 0)": [18, 40, 52, 56, 90, 90, 102, 103, 135, 144, 164, 170, 179, 184, 189, 216, 232, 266, 331, 331, 369, 369, 381, 385, 399, 408, 453, 485, 792, 792, 806, 837, 843, 871, 896, 919], "q = (1/2, 1/2, 1/2)": [37, 45, 53, 60, 88, 94, 97, 115, 122, 145, 160, 162, 185, 188, 189, 214, 216, 277, 320, 341, 368, 372, 373, 384, 390, 418, 453, 487, 786, 797, 818, 830, 838, 868, 898, 917]}, "dispersion_cm-1": {"(ζ, 0, 0)": {"ζ = 0": [-15, 0, 0, 0, 71, 99, 101, 102, 106, 132, 133, 149, 163, 194, 216, 220, 264, 280, 331, 341, 362, 375, 378, 379, 382, 415, 461, 487, 791, 795, 797, 813, 854, 857, 920, 925], "ζ = 1/2*": [11, 20, 39, 52, 79, 95, 95, 105, 119, 131, 138, 151, 167, 189, 201, 215, 238, 268, 328, 353, 355, 378, 379, 383, 390, 408, 457, 495, 791, 799, 806, 814, 845, 868, 906, 927], "ζ = 1": [14, 26, 50, 80, 88, 97, 105, 109, 124, 136, 147, 149, 149, 190, 198, 206, 211, 264, 332, 343, 348, 378, 383, 389, 393, 407, 478, 481, 797, 798, 811, 816, 849, 859, 902, 925]}, "(0, ζ, 0)": {"ζ = 0": [0, 0, 0, 35, 56, 99, 100, 102, 106, 132, 133, 153, 162, 203, 220, 236, 264, 279, 331, 339, 362, 378, 379, 379, 382, 399, 461, 487, 795, 795, 797, 837, 857, 870, 891, 920], "ζ = 1/2*": [17, 39, 53, 75, 89, 90, 104, 117, 121, 142, 156, 175, 177, 184, 195, 218, 228, 263, 318, 343, 369, 371, 377, 389, 394, 412, 466, 472, 790, 799, 805, 840, 846, 867, 893, 917], "ζ = 2/3*": [-26, 30, 51, 78, 94, 94, 106, 119, 133, 139, 152, 156, 163, 191, 206, 209, 219, 261, 320, 339, 364, 379, 379, 386, 397, 408, 471, 474, 790, 802, 806, 835, 844, 864, 897, 920], "ζ = 1": [14, 26, 50, 80, 88, 97, 105, 109, 124, 136, 147, 149, 149, 190, 198, 206, 211, 264, 332, 343, 348, 378, 383, 389, 393, 407, 478, 481, 797, 798, 811, 816, 849, 859, 902, 925]}, "(0, 0, ζ)": {"ζ = 0": [-15, 0, 0, 0, 58, 99, 102, 106, 127, 132, 133, 149, 161, 194, 207, 220, 264, 290, 331, 352, 362, 375, 378, 379, 380, 382, 487, 497, 791, 795, 795, 797, 852, 857, 920, 925], "ζ = 1/4*": [-26, 24, 35, 42, 56, 89, 96, 105, 118, 127, 135, 159, 167, 197, 208, 213, 255, 294, 327, 357, 361, 368, 377, 381, 382, 388, 484, 502, 788, 790, 798, 802, 851, 858, 918, 929], "ζ = 1/2": [-34, 40, 50, 63, 68, 69, 84, 104, 112, 121, 136, 168, 172, 202, 204, 210, 246, 298, 324, 359, 361, 366, 376, 381, 383, 392, 482, 506, 787, 787, 799, 805, 850, 859, 917, 932]}}, "density_of_states": {"bin_width_cm-1": 50, "percent_of_modes": [6, 11, 12, 11, 6, 3, 5, 15, 2, 6, 0, 0, 0, 0, 0, 5, 9, 4, 4], "percent_imaginary": 0.5}, "mean_frequency_cm-1": null, "zero_point_energy_meV_per_atom": null, "vibrational_entropy_J_per_K_mol_atoms": null, "isochoric_heat_capacity_J_per_K_mol_atoms": null}, "ground_state": {"method": "r²SCAN+U", "program": "our DFT code", "energy_above_hull_meV_per_atom": 54, "magnetic_order": "antiferromagnetic"}, "notes_on_the_results": {"notes": ["There are imaginary modes at 3 of the 8 wavevectors that were calculated. The lowest calculated mode is 34i cm⁻¹ at q = (0, 0, 1/2). It has 60% of its kinetic energy on Pb and 40% on O, and moves the atoms mostly along b. O moves furthest. So the crystal would distort at 0 K, unless zero-point motion prevents it. Heat can make such a structure stable, which harmonic phonons can't show.", "The sums over the modes don't count as values, since they need every mode to be real. With every imaginary mode, which is 0.5% of all, taken as a real one of the same size, the sums over the zone give a mean frequency of 363 cm⁻¹, a zero-point energy of 67.5 meV per atom, and at 298 K an entropy of 24.6 and a heat capacity of 18.8 J/(K·mol of atoms). The lowest gap in the spectrum runs from 298 to 313 cm⁻¹.", "The forces are those of its calculated antiferromagnetic order at 0 K."]}, "run_times": {"this_property": ["Our DFT code, r²SCAN+U single point, 178 runs (spin-polarised): from 16 s (24 atoms, 72 k-points) to 3.5 min (48 atoms, 36 k-points) on 16 vCPUs, summing to 4.2 h.", "Our DFT code, PBEsol+U single point, 3 runs (24 atoms, spin-polarised): from 12 s (30 k-points) to 45 s (112 k-points) on 16 vCPUs (Intel Xeon), summing to 72 s.", "Our DFT code, PBEsol+U single point, 2 runs (24 atoms, 16 k-points, spin-polarised, light settings): 21 to 23 s each on 4 vCPUs (Intel Xeon).", "Our DFT code, PBEsol+U search for the lowest filling of the orbitals, 2 runs (24 atoms, 8 k-points, spin-polarised, light settings): 24 to 31 s each on 4 vCPUs (Intel Xeon).", "Our DFT code, PBEsol+U relaxation (24 atoms, 30 k-points, spin-polarised, 9 steps): 19 s on 16 vCPUs (Intel Xeon).", "Our DFT code, PBEsol+U single point with band energies, 2 runs (24 atoms, 112 k-points, spin-polarised): 35 s (bands at 38 k-points) and 55 s (bands at 106 k-points) on 16 vCPUs (Intel Xeon).", "Our DFT code, PBEsol+U DFPT permittivity and Born charges with their ground state (24 atoms, 48 k-points, further k-points of its own for the field's response, spin-polarised): 4.4 min on 16 vCPUs (Intel Xeon).", "phonopy, phonon spectrum and thermal properties from given force constants (12 atoms): 6 s on 4 vCPUs (AMD EPYC).", "phonopy, phonon density of states from given force constants (12 atoms): 3 s on 4 vCPUs (AMD EPYC).", "phonopy, phonon dispersion from given force constants (12 atoms): 1 s on 4 vCPUs (AMD EPYC).", "Together these used 70 vCPU-hours."]}}